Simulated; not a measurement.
{"series": "Exchange of hydroxide, oxide or water for C₄H₆O₆, to give M(V) with 1 × L-tartrate, at a net charge of −1", "what_changes": "the element M", "about": "These values are gathered from the members' own records, and the series may have further members that aren't given here. A pair of members is compared in the methods that have both. The methods disagree on it if two put it in opposite orders, each by more than any stated margin, and it's otherwise too close to tell if one is within that margin. Signs are counted likewise. A percentage is null where the mean size is within the margin. Agreement between methods doesn't show that they're right.", "quantities": [{"quantity": "log₁₀ K of exchange, with 12 outer waters", "methods_and_checks": ["Single points in def2-TZVPD and SMD water, with any CCSD(T) in a local approximation (DLPNO) and near its basis limit, on B3LYP-D4's structures and vibrations of the lowest forms that a learned potential proposed, at 25 °C. Any CCSD(T) has ωB97M-V's outer waters. All methods share their arrangements, which scatter by about 6 kJ/mol a solute, so small differences between members may be chance. We found too few measured constants of this sort to check it. As a rough guide, this is the check of our binding constants. Against 553 binding constants that were measured, or follow from measured constants, ωB97M-V's values with 12 outer waters were 2.5 powers of ten off on average (50% of their mean size), with a mean error of +1.8.", {"for": ["V", "Nb", "Ta"], "about": "The local approximation can err more for a metal's oxo ions than for other species. On seven such reactions it was within 0.04 eV of canonical CCSD(T) for four, and off by 1.0, 2.2 and 2.3 powers of ten for the rest, the last being for HMnO₄'s pKa with no outer waters, which it puts at −2.0 against the canonical −4.3 (about 50% off)."}], "members": [{"member": "V", "note": "[VO₂(OH)₂]⁻ + C₄H₆O₆ ⇌ [VO₂(C₄H₄O₆)(H₂O)]⁻ + H₂O. Its record lists a doubt.", "ωB97M-V": 4.5, "PBE0-D3(BJ)": 3.3, "r²SCAN-D4": 3.7}, {"member": "As", "note": "[AsO₂(OH)₂]⁻ + C₄H₆O₆ ⇌ [As(C₄H₃O₆)(OH)₃]⁻ + H₂O.", "ωB97M-V": -0.6, "PBE0-D3(BJ)": -3.3, "r²SCAN-D4": -1.4, "CCSD(T)": -5.3}, {"member": "Nb", "note": "[NbO(OH)₄(H₂O)]⁻ + C₄H₆O₆ ⇌ [NbO(C₄H₄O₆)(OH)₂]⁻ + 3 H₂O.", "ωB97M-V": 8.8, "PBE0-D3(BJ)": 10.5, "r²SCAN-D4": 8.3, "CCSD(T)": 9.9}, {"member": "Sb", "note": "[Sb(OH)₆]⁻ + C₄H₆O₆ ⇌ [Sb(C₄H₄O₆)(OH)₄]⁻ + 2 H₂O.", "ωB97M-V": 8.0, "PBE0-D3(BJ)": 8.8, "r²SCAN-D4": 7.5, "CCSD(T)": 8.7}, {"member": "Ta", "note": "[TaO(OH)₄(H₂O)]⁻ + C₄H₆O₆ ⇌ [Ta(C₄H₃O₆)(OH)₃]⁻ + 3 H₂O.", "ωB97M-V": 14.0, "PBE0-D3(BJ)": 16.4, "r²SCAN-D4": 14.6}]}, {"quantity": "log₁₀ K of exchange, with no outer waters", "methods_and_checks": ["Single points in def2-TZVPD and SMD water, with any CCSD(T) in a local approximation (DLPNO) and near its basis limit, on B3LYP-D4's structures and vibrations of the lowest forms that a learned potential proposed, at 25 °C. Each species' form was chosen by ωB97M-V, allowing for outer waters, and so needn't be its lowest without them, or in another method. We found too few measured constants of this sort to check it. As a rough guide, this is the check of our binding constants. Against 553 binding constants that were measured, or follow from measured constants, ωB97M-V's values with no outer waters were 9.3 powers of ten off on average (185% of their mean size), with a mean error of +9.3.", {"for": ["V", "Nb", "Ta"], "about": "The local approximation can err more for a metal's oxo ions than for other species. On seven such reactions it was within 0.04 eV of canonical CCSD(T) for four, and off by 1.0, 2.2 and 2.3 powers of ten for the rest, the last being for HMnO₄'s pKa with no outer waters, which it puts at −2.0 against the canonical −4.3 (about 50% off)."}], "members": [{"member": "V", "note": "[VO₂(OH)₂]⁻ + C₄H₆O₆ ⇌ [VO₂(C₄H₄O₆)(H₂O)]⁻ + H₂O. Its record lists a doubt.", "ωB97M-V": 2.2, "PBE0-D3(BJ)": 1.6, "r²SCAN-D4": 2.5, "LC-ωPBE-D3(BJ)": 2.6}, {"member": "As", "note": "[AsO₂(OH)₂]⁻ + C₄H₆O₆ ⇌ [As(C₄H₃O₆)(OH)₃]⁻ + H₂O.", "ωB97M-V": 4.6, "PBE0-D3(BJ)": 3.9, "r²SCAN-D4": 5.9, "LC-ωPBE-D3(BJ)": 4.6, "CCSD(T)": -0.1}, {"member": "Nb", "note": "[NbO(OH)₄(H₂O)]⁻ + C₄H₆O₆ ⇌ [NbO(C₄H₄O₆)(OH)₂]⁻ + 3 H₂O.", "ωB97M-V": 13.7, "PBE0-D3(BJ)": 14.0, "r²SCAN-D4": 13.0, "LC-ωPBE-D3(BJ)": 15.0, "CCSD(T)": 14.9}, {"member": "Sb", "note": "[Sb(OH)₆]⁻ + C₄H₆O₆ ⇌ [Sb(C₄H₄O₆)(OH)₄]⁻ + 2 H₂O.", "ωB97M-V": 9.4, "PBE0-D3(BJ)": 10.0, "r²SCAN-D4": 9.5, "LC-ωPBE-D3(BJ)": 10.2, "CCSD(T)": 10.0}, {"member": "Ta", "note": "[TaO(OH)₄(H₂O)]⁻ + C₄H₆O₆ ⇌ [Ta(C₄H₃O₆)(OH)₃]⁻ + 3 H₂O.", "ωB97M-V": 18.6, "PBE0-D3(BJ)": 19.1, "r²SCAN-D4": 18.6, "LC-ωPBE-D3(BJ)": 20.1}]}, {"quantity": "the product's shortest bond from the centre to that ligand, in Å", "methods_and_checks": ["B3LYP-D4 in C-PCM water, with no outer waters. Each species' form was chosen by ωB97M-V, allowing for outer waters, and so needn't be its lowest without them, or in another method."], "members": [{"member": "V", "note": "In [VO₂(C₄H₄O₆)(H₂O)]⁻.", "B3LYP-D4": 1.903}, {"member": "As", "note": "In [As(C₄H₃O₆)(OH)₃]⁻.", "B3LYP-D4": 1.866}, {"member": "Nb", "note": "In [NbO(C₄H₄O₆)(OH)₂]⁻.", "B3LYP-D4": 2.129}, {"member": "Sb", "note": "In [Sb(C₄H₄O₆)(OH)₄]⁻.", "B3LYP-D4": 2.012}, {"member": "Ta", "note": "In [Ta(C₄H₃O₆)(OH)₃]⁻.", "B3LYP-D4": 1.977}]}]}